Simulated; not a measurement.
{"formula": "PbTe", "space_group": "Fm-3m", "property": "the elastic constants, and the bulk, shear and Young's moduli", "method": {"name": "small strains, starting from the crystal as relaxed in LDA", "program": "our DFT code", "run_in": "LDA", "as_run": ["Our DFT code strained the relaxed crystal, in LDA."], "in_general": "The cell is strained slightly along each independent direction, its atoms are relaxed, and the elastic constants are read from the stresses, in the ground state's own method and magnetic order. The moduli are Hill's means for a dense polycrystal at 0 K. They say how a perfect crystal gives at first, and nothing of when it yields or breaks. Our DFT code, VASP or ABINIT gives the forces and stresses, and our own scripts fit the constants to them. Outside our DFT code they also relax the atoms, and they correct VASP's stress for its cutoff."}, "notes": ["Our DFT code strained the relaxed crystal, in LDA."], "caution": "Some of these results are doubtful; see the notes after them.", "values": {"bulk_modulus_in_GPa": 49, "shear_modulus_in_GPa": 29, "Young's_modulus_in_GPa": 74}, "structure": {"cell": {"a": 6.38}, "sites": [["Pb", "4a", 0, 0, 0], ["Te", "4b", 0.5, 0.5, 0.5]], "relaxed_in": "LDA", "starting_structure": "a measured one from the Crystallography Open Database"}, "notes_on_the_results": {"notes": ["Elastic constants in GPa (atoms relaxed under strains of about 1%): C₁₁ = 138, C₁₂ = 4.5, C₄₄ = 15.8.", "A polycrystal, by Hill's mean: bulk modulus 48.8 GPa, shear modulus 29.4 GPa, Young's modulus 73.5 GPa, Poisson's ratio 0.25. The crystal is so anisotropic that the mean is only a rough guide, since Reuss's and Voigt's bounds put the shear modulus between 22.7 and 36.1 GPa."]}, "run_times": {"this_calculation": ["Our DFT code, LDA relaxation in a fixed cell for the elastic constants, 2 runs (2 atoms, 9×9×9 k-mesh, 1 step): 2 to 15 s each on 4 vCPUs (Intel Xeon)."]}}